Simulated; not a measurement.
{"formula": "Na2Cu2PoO6", "space_group": "C2/m", "property": "electric field gradients and quadrupole couplings", "method": {"name": "r²SCAN+U (U = 3 eV on Cu)", "program": "dft", "known_error": "In our tests on 74 crystals, none a known magnet or with a U, 83 quadrupole couplings lay typically 10% from the measured ones, but small ones can be far off, and in four salts with nearly degenerate d orbitals Fe's Mössbauer splittings were mostly 1.6 to 3 times too large."}, "notes": ["The gradients are for atoms at rest. Vzz is the tensor's principal value of largest size. A coupling is the size of eQVzz/h, for the isotope's tabulated quadrupole moment Q (Stone, IAEA, INDC(NDS)-0833, 2021). A site's number counts its element's sites in the structure's order.", "Spin–orbit coupling is left out, which can move the gradients at and beside Po. In our tests it moved some heavy elements' by next to nothing, and Bi's in Bi₂Se₃ by over half.", "We haven't compared a gradient at Po with measurement, so the known error doesn't cover it.", "The gradients are those of the magnetic state, whose order, uneven filling of the orbitals or slight distortion can give a site a gradient or an asymmetry that the structure's symmetry forbids. Where it makes a site's atoms differ, the largest is given. An NQR line leaves out the hyperfine field of that order, which would split it.", "The remaining notes are on the crystal's structure and ground state.", "Nearly all the compounds of Po from which the hull is built are copies of like elements' compounds, so a missing competing phase is likelier than usual.", "In our tests on ten oxides and oxychlorides of divalent Cu, the gap in r²SCAN with a U missed measured ones by 0.4 eV on average, and was from 1.0 too narrow to 0.4 too wide.", "r²SCAN+U can choose the wrong magnetic order, or give one to a crystal that really has none."], "caution": "Some of these results are doubtful; see the notes after them.", "values": {"sites": {"Na": {"Vzz_1e21_V_per_m2": -0.85, "asymmetry": 0.99, "isotope": "23Na", "quadrupole_coupling_size_MHz": 2.15, "highest_NQR_line_MHz": 1.24}, "Cu": {"Vzz_1e21_V_per_m2": -13.7, "asymmetry": 0.14, "Vzz_axis": "at 82° to its shortest bond (to O)", "isotope": "63Cu", "quadrupole_coupling_size_MHz": 73.0, "highest_NQR_line_MHz": 36.6}, "Po": {"Vzz_1e21_V_per_m2": 20.3, "asymmetry": 0.98}, "O1": {"Vzz_1e21_V_per_m2": 7.69, "asymmetry": 0.31, "isotope": "17O", "quadrupole_coupling_size_MHz": 4.76, "highest_NQR_line_MHz": 1.4}, "O2": {"Vzz_1e21_V_per_m2": 11.0, "asymmetry": 0.59, "isotope": "17O", "quadrupole_coupling_size_MHz": 6.84, "highest_NQR_line_MHz": 1.93}}}, "structure": {"cell": {"a": 5.908, "b": 8.83, "c": 6.031, "beta": 114.55}, "sites": [["Na", "4g", 0, 0.185, 0], ["Cu", "4h", 0, 0.3372, 0.5], ["Po", "2c", 0, 0, 0.5], ["O", "4i", 0.2547, 0, 0.3358], ["O", "8j", 0.1902, 0.1735, 0.72]], "relaxed_in": "r²SCAN+U (U = 3 eV on Cu)", "starting_structure": "a guess, made by putting other elements into another crystal's structure, with its cell estimated from like compounds, by learned potentials and a fit to DFT's volumes"}, "ground_state": {"method": "r²SCAN+U", "program": "dft", "energy_above_hull_meV_per_atom": 10, "magnetic_order": "antiferromagnetic"}, "notes_on_the_results": {"notes": ["By Löwdin's projections, Cu's d orbitals hold 9.29 electrons, and dxy + dx²−y² − (dxz + dyz)/2 − dz² is −0.63, with z along the axis of Vzz. These counts move charge from anions to cations, so they compare only between sites with like neighbours, and to about 0.03 electron. A positive imbalance makes Vzz more positive, but uneven p orbitals, which aren't counted, often outweigh it.", "Where the asymmetry is near 1, Vzz's sign and axis say little.", "The remaining notes are on the crystal's structure and ground state.", "The electrons with a U may settle in several states, and this is the lowest that a search found in this cell."]}, "run_times": {"this_property": ["r²SCAN+U single point with electric field gradients (22 atoms, 180 k-points, spin-polarised): 1.7 min on 16 vCPUs (Intel Xeon).", "r²SCAN+U single point (22 atoms, 180 k-points, spin-polarised): 2.5 min on 16 vCPUs (Intel Xeon).", "Together these used 66 vCPU-minutes."]}}